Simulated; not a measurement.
{"formula": "FeCrO3", "space_group": "R-3", "property": "lattice thermal conductivity", "of": {"temperature_K": 600}, "method": {"name": "the phonons' Boltzmann equation with three-phonon, four-phonon and isotope scattering but none by spins, and wave-like tunnelling between branches, on forces from r²SCAN+U", "program": "The DFT code, phono3py 4.13 and FourPhonon 1.3, with our own scripts for the force constants", "known_error": "In our test of r²SCAN near 300 K on 44 crystals that are bonded in three dimensions, it lay typically 13% above single crystals' measured values and 50% above polycrystals', and one in ten was off by a factor of 2. None of those was a metal or a magnet, or held hydrogen."}, "notes": ["The crystal is taken as perfectly ordered, and any mixing of its elements on one kind of site, as in a solid solution, would usually lower the conductivity, and greatly if their masses differ widely.", "The conductivity is a mean over directions, for the perfect lattice as it is at 0 K, whether or not that survives to this temperature.", "The force constants were fitted to the forces in 142 randomly displaced supercells, with Born charges found by perturbation theory with PBEsol+U, on the crystal as relaxed in that, with a U of 2.8 eV on Cr and 3.5 eV on Fe.", "The forces are those of the ferrimagnetic state that was calculated, at 0 K. Heat that the spins carry is left out, and so is their scattering of phonons. That scattering would lower the lattice's part, above all where the spins are disordered. In our test at 300 K, MnF₂, MnO and MnTe, and NiO and Fe₂O₃ with a U, came out at 0.7 to 1.4 times their measured conductivities, but Cr₂O₃ at 3.4 times.", "The strongest bonds set the cubic forces' share, which says little of a loosely held atom.", "The carriers' medians are weighted by the heat that each mode carries, and that of the free path needn't be the product of the other two. These medians follow whichever modes still carry the heat, so more scattering can raise them.", "Branches are counted from the lowest at each wavevector.", "The phonons' mesh has 1,089 wavevectors, and a listed mode's share of the heat is that of all its equivalent wavevectors together. The modes nearest Γ also stand for the longer waves that the mesh misses, so their shares, and those of the lowest frequencies, depend on the mesh.", "Tunnelling between branches is in the conductivity, and is left out of the shares of the heat and of the medians.", "The grains' walls are taken to scatter every phonon. The values by axis within one grain have the bulk crystal's tunnelling.", "The heat capacity and the diffusivity too are the vibrations' alone.", "Wavevectors q are in the reciprocal axes of the conventional cell.", "The remaining notes are on the crystal's structure and ground state.", "In our tests on oxides, the gap in r²SCAN with a U missed measured ones by 0.5 eV on average, and was about as often too wide as too narrow.", "r²SCAN+U can choose the wrong magnetic order, or give one to a crystal that really has none."], "structure": {"cell": {"a": 5.028, "c": 13.621}, "sites": [["Fe", "6c", 0, 0, 0.1408], ["Cr", "6c", 0, 0, 0.3459], ["O", "18f", 0.0064, 0.3076, 0.252]], "relaxed_in": "r²SCAN+U (U = 2.5 eV on Fe and 1 eV on Cr)", "starting_structure": "a calculated one from the Materials Project"}, "values": {"conductivity_W_per_m_K": 7.4, "conductivity_by_axis_W_per_m_K": {"a": 7.5, "b": 7.5, "c": 7.2}, "isotopically_pure_conductivity_W_per_m_K": 7.4, "conductivity_in_100_nm_grains_W_per_m_K": 5.3, "conductivity_by_axis_within_one_100_nm_grain_W_per_m_K": {"a": 5.4, "b": 5.4, "c": 5.0}, "frequency_below_which_heat_is_carried_in_100_nm_grains_cm-1": {"50%": 121, "90%": 277}, "percent_of_heat_by_the_lowest_three_branches_in_100_nm_grains": 74, "lattice_thermal_diffusivity_mm2_per_s": 1.9, "isochoric_heat_capacity_MJ_per_m3_K": 3.84, "heat_carriers": {"median_free_path_nm": 25, "median_speed_km_per_s": 4.2, "median_lifetime_ps": 5.1, "percent_of_heat_capacity_that_carries_half_the_heat": 0.6}, "frequency_below_which_heat_is_carried_cm-1": {"50%": 95, "90%": 246}, "percent_of_heat_by_frequency_cm-1": {"0 to 50": 18, "50 to 100": 33, "100 to 150": 24, "150 to 200": 9, "200 to 250": 6, "250 to 300": 4, "300 to 350": 1, "over 350": 4}, "percent_of_heat_by_branch": {"1": 19, "2": 33, "3": 29, "4": 2, "5": 2, "6": 3, "7 to 30": 11}, "modes_that_carry_the_most_heat": [{"branch": 3, "at": "q = (1/11, 0, 0)", "equivalent_wavevectors": 6, "frequency_cm-1": 59, "speed_km_per_s": 8.3, "lifetime_ps": 23, "percent_of_heat": 8.6}, {"branch": 2, "at": "q = (1/11, 0, 1/3)", "equivalent_wavevectors": 6, "frequency_cm-1": 47, "speed_km_per_s": 4.3, "lifetime_ps": 43, "percent_of_heat": 4.4}, {"branch": 2, "at": "q = (1/11, 0, 0)", "equivalent_wavevectors": 6, "frequency_cm-1": 32, "speed_km_per_s": 4.6, "lifetime_ps": 32, "percent_of_heat": 3.7}, {"branch": 3, "at": "q = (0, 0, 1/3)", "equivalent_wavevectors": 2, "frequency_cm-1": 64, "speed_km_per_s": 7.7, "lifetime_ps": 24, "percent_of_heat": 3.5}, {"branch": 1, "at": "q = (0, 1/11, 1/3)", "equivalent_wavevectors": 6, "frequency_cm-1": 46, "speed_km_per_s": 4.2, "lifetime_ps": 31, "percent_of_heat": 3.0}, {"branch": 1, "at": "q = (1/11, 0, 0)", "equivalent_wavevectors": 6, "frequency_cm-1": 30, "speed_km_per_s": 4.3, "lifetime_ps": 24, "percent_of_heat": 2.4}, {"branch": 2, "at": "q = (0, 1/11, 1/3)", "equivalent_wavevectors": 6, "frequency_cm-1": 49, "speed_km_per_s": 4.5, "lifetime_ps": 20, "percent_of_heat": 2.3}, {"branch": 3, "at": "q = (1/11, 0, 1/3)", "equivalent_wavevectors": 6, "frequency_cm-1": 87, "speed_km_per_s": 7.9, "lifetime_ps": 6.1, "percent_of_heat": 2.1}], "heat_capacity_weighted_anharmonic_linewidth_percent_of_frequency": 2.7, "cubic_forces_at_classical_thermal_displacements_percent_of_harmonic": 19, "four_phonon_percent_of_heat_carrying_phonons_scattering": 9, "tunnelling_percent_of_conductivity": 7}, "ground_state": {"method": "r²SCAN+U", "program": "dft", "energy_above_hull_meV_per_atom": 5, "magnetic_order": "ferrimagnetic"}, "notes_on_the_results": {"notes": ["The conductivity would be 9% higher without four-phonon scattering, and unchanged in the relaxation-time approximation.", "Our own correction for the longest sound waves, which phono3py's mesh samples poorly, gives 13% of the conductivity.", "Tunnelling isn't calculated again for the mean values without four-phonon scattering, with one isotope of each element and in grains, but is held at 0.54 W/(m K).", "By the fitted force constants, the lowest optical mode at Γ is 191 cm⁻¹, moving the atoms mostly along c, with 91% of its kinetic energy on Fe; and the lowest mode of the waves that double the cell, at q = (1/2, 0, 1/2), is 141 cm⁻¹, moving the atoms mostly perpendicular to c, with 86% of its kinetic energy on Fe.", "A separate calculation of its harmonic spectrum, by frozen waves, found no imaginary mode at its own wavevectors."]}, "run_times": {"this_property": ["Drawing of randomly displaced supercells: 3 s on 4 vCPUs (AMD EPYC).", "r²SCAN+U single point, 146 runs (spin-polarised): from 11 s (40 atoms, 12 k-points) to 77 s (50 atoms, 50 k-points) on 16 vCPUs, summing to 54 min.", "PBEsol+U single point, 2 runs (10 atoms, spin-polarised): 6 s (98 k-points) and 13 s (432 k-points) on 4 vCPUs (AMD EPYC).", "PBEsol+U relaxation (10 atoms, 98 k-points, spin-polarised, 5 steps): 9 s on 4 vCPUs (AMD EPYC).", "PBEsol+U single point with band energies (10 atoms, 432 k-points, bands at 94 k-points, spin-polarised): 9 s on 16 vCPUs (AMD EPYC).", "PBEsol+U single point with band energies, 2 runs (10 atoms, 432 k-points, spin-polarised): 9 s (bands at 45 k-points) and 12 s (bands at 60 k-points) on 4 vCPUs (AMD EPYC).", "PBEsol+U DFPT permittivity and Born charges with their ground state (10 atoms, 6×6×6 k-mesh, 6×6×6 k-mesh for the field's response in a reduced basis, 8×8×8 k-mesh for the sum of the electric susceptibility, spin-polarised): 3.0 min on 16 vCPUs (AMD EPYC).", "phono3py and FourPhonon, phonon Boltzmann transport with three-phonon scattering and randomly sampled four-phonon processes, after a fit of force constants to given forces (10 atoms, 1,089 three-phonon q-points): 5.9 min on 16 vCPUs (Intel Xeon).", "Together these used 17 vCPU-hours."]}}